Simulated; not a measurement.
{"formula": "K2(H6TeO6)(SeO4)", "space_group": "C2/c", "property": "spin–orbit splittings at the band edges", "method": {"name": "r²SCAN with spin–orbit coupling", "program": "dft", "known_error": "In our tests on 11 semiconductors with no atom heavier than tellurium, r²SCAN's split-off energies were typically 5% under the measured ones (in Carrier and Wei, arXiv:cond-mat/0403409), while its gaps are usually too narrow, and its spin splittings have had only one test against measurement (Sakano et al., arXiv:1205.3005)."}, "notes": ["The bands, and so the gap, were made self-consistent with spin–orbit coupling, with no atom moved.", "The crystal has an inversion, which with time reversal keeps every level twofold, so no band's spins are split.", "Coordinates of k are in the reciprocal axes of the conventional cell.", "The remaining notes are on the crystal's structure and ground state.", "The gap in r²SCAN is typically 20 to 30% too narrow, by our tests."], "structure": {"cell": {"a": 11.575, "b": 6.424, "c": 13.758, "beta": 106}, "sites": [["K", "8f", 0.1512, 0.196, 0.6395], ["H", "8f", 0.0952, 0.4823, 0.4326], ["H", "8f", 0.1059, 0.0152, 0.8926], ["H", "8f", 0.1616, 0.3007, 0.1399], ["Te", "4c", 0.25, 0.25, 0], ["Se", "4e", 0, 0.2876, 0.25], ["O", "8f", 0.034, 0.4342, 0.1629], ["O", "8f", 0.0982, 0.1114, 0.9473], ["O", "8f", 0.1175, 0.1405, 0.3], ["O", "8f", 0.1713, 0.4834, 0.4873], ["O", "8f", 0.2325, 0.2207, 0.1352]], "relaxed_in": "r²SCAN", "starting_structure": "a measured one from the Crystallography Open Database"}, "values": {"r²SCAN_gap_without_the_coupling_eV": 4.47, "r²SCAN_gap_with_the_coupling_eV": 4.47, "valence_top_at": "zone-boundary point k = (1, 0, 0)", "conduction_bottom_at": "Γ", "valence_spin_splitting_meV": 0, "valence_spin_splitting_coefficient_α_eV_Å": 0, "conduction_spin_splitting_meV": 0, "conduction_spin_splitting_coefficient_α_eV_Å": 0}, "ground_state": {"method": "r²SCAN", "program": "dft", "energy_above_hull_meV_per_atom": 0, "magnetic_order": "none"}, "notes_on_the_results": {"notes": ["Without the coupling, neither edge is a threefold level that lies clear of the other bands, so no split-off energy is given."]}, "run_times": {"this_property": ["r²SCAN+SOC single point with band energies (40 atoms, 24 k-points, with a search for the band edges over many further k-points): 26 s on 16 vCPUs (AMD EPYC)."]}}